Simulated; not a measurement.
{"material": "amorphous Hf₆₂Ti₃₈ oxide", "family": "amorphous high-κ oxides", "design": {"base": "Hf", "second": "Ti", "second_percent": 38, "third": null, "third_percent": 0, "fourth": null, "fourth_percent": 0, "nitrogen": 0}, "nominal_atomic_percent": {"Hf": 20.67, "O": 66.67, "Ti": 12.67}, "method": "The learned potential PET-MAD-S 1.6 cooled 6 melts of about 102 atoms (starting temperature 4000 to 4500 K) at 87 to 98 K/ps, with its pressure corrected to DFT's, to 45% of their starting temperature, and then to 300 K in a few ps. r²SCAN+rVV10 then relaxed each glass's atoms and volume at 0 K. Springs kept the hot anions from pairing. So fast a quench leaves more disorder than a real glass has, and the composition may really crystallise or unmix. VASP then calculated the cells in r²SCAN+rVV10 at one k-point, without spin. A learned potential proposes how the ions follow a strain or a field, and directions in which it slides are pinned. That can leave one cell's modulus a fifth too high. The moduli are Voigt's averages, an upper bound. Neighbours are counted within 1.32 times the cation's usual distance to its three nearest anions, and their means are over the cations. The mean bond length averages each kind of bond's median. The formation energy is from the elements' crystals and molecules, with no correction. The electrons' responses are plain r²SCAN's. The spectrum is of independent electrons on a finer mesh, with the empty bands raised by HSE06's shift. Tauc's line is fitted where α is 30,000 to 200,000 per cm, and no gap is given where it ends well below the cells' lowest transitions. The index is at 633 nm, from ε∞ in a finite field, with that spectrum's dispersion.", "check_against_measurements": {"summary": "Against measurements on dense films and bulk glasses of oxides and oxynitrides, this method's mean error, and its root-mean-square error in a change, were: density 1% low and 5% (45 cases); Young's modulus 18% low and 21% (29 cases); index 1% high and 3% (34 cases); dielectric constant κ 3% low and 37% (76 cases); Tauc gap 13% low and 23% (31 cases, and 1 with no value). Over amorphous materials of all sorts, they were 1% high and 2% for 50 bond lengths, and 1% high and 13% for 53 coordination numbers. No formation energy or thermal conductivity was compared.", "properties": {"density": {"bar": "met", "least_change_taken_as_resolved": "12%"}, "Young's modulus": {"bar": "missed, with an error in a change of 21% (23% among films), against a bar of 11% and 64% for predicting no change", "least_change_taken_as_resolved": "26%"}, "refractive index": {"bar": "missed, with an error in a change of 4.1% among films, against a bar of 3.5% and 19% for predicting no change", "least_change_taken_as_resolved": "7%"}, "dielectric constant κ": {"bar": "missed, with an error in a change of 37% (45% among films), against a bar of 15% and 90% for predicting no change", "least_change_taken_as_resolved": "57%"}, "Tauc gap": {"bar": "missed, with an error in a change of 23%, against a bar of 9% and 39% for predicting no change", "least_change_taken_as_resolved": "26%"}, "mean bond length": {"bar": "missed, with an error in a change of 2.7% among films, against a bar of 2% and 22% for predicting no change", "least_change_taken_as_resolved": "4%"}, "mean coordination number": {"bar": "missed, with an error in a change of 13% (15% among films), against a bar of 10% and 69% for predicting no change", "least_change_taken_as_resolved": "17%"}}}, "density_g_per_cm3": {"mean": 7.414, "standard_error": 0.081, "cells": 6}, "youngs_modulus_gpa": {"mean": 144.479, "standard_error": 8.215, "cells": 6}, "refractive_index": {"mean": 2.187, "standard_error": 0.013, "cells": 4}, "static_dielectric_constant": {"mean": 21.155, "standard_error": 1.205, "cells": 4}, "tauc_gap_ev": {"mean": 4.338, "standard_error": 0.058, "cells": 4}, "mean_coordination": {"mean": 6.103, "standard_error": 0.067, "cells": 6}, "mean_bond_length_angstrom": {"mean": 2.051, "standard_error": 0.004, "cells": 6}, "formation_energy_ev_per_atom": {"mean": -3.56, "standard_error": 0.005, "cells": 6}, "neighbours": {"Hf": {"O": {"number": 6.524, "median_distance_angstrom": 2.114}}, "O": {"Hf": {"number": 2.025, "median_distance_angstrom": 2.114}, "Ti": {"number": 1.027, "median_distance_angstrom": 1.926}}, "Ti": {"O": {"number": 5.416, "median_distance_angstrom": 1.926}}}, "spectrum": {"note": "Near and below the gap it includes the defect states that so fast a quench leaves.", "photon_energy_ev": [3.3, 3.8, 4.3, 4.8, 5.3, 5.8, 6.3, 6.8, 7.3], "epsilon_2": [0.0, 0.001, 0.031, 0.492, 1.855, 3.1, 3.657, 3.905, 4.484]}, "notes_on_the_results": {"remarks": ["HSE06's highest filled and lowest empty levels at Γ, which may be a defect's, lie 4.15, 4.05, 4.37, 3.87 eV apart in the cells. It puts the six levels on each side of the gap 1.22 eV further apart, on average, than r²SCAN does.", "Tauc's line is fitted to the cells' mean r²SCAN spectrum of independent electrons, raised by that much, where α is 30,000 to 200,000 cm⁻¹. α first reaches 10,000 cm⁻¹ at 4.50 eV and 100,000 cm⁻¹ at 5.05 eV.", "The cells' own indices are 2.189, 2.181, 2.220, 2.157, and those cells' mean density is 7.356 g/cm³."]}, "run_times": ["melt and quench on the learned potential PET-MAD-S 1.6, 6 runs (99 to 102 atoms): 4,121 to 4,817 s each on 4 vCPUs (Intel Xeon).", "r²SCAN+rVV10 relaxation in VASP, 6 runs (99 to 102 atoms): 651 to 1,808 s each on 16 vCPUs (AMD EPYC, Intel Xeon).", "r²SCAN response to a field in VASP, 4 runs (102 atoms): 1,065 to 2,160 s each on 16 vCPUs (AMD EPYC, Intel Xeon).", "r²SCAN+rVV10 force constants in VASP, 4 runs (102 atoms): 607 to 870 s each on 16 vCPUs (AMD EPYC, Intel Xeon).", "r²SCAN+rVV10 elastic constants in VASP, 6 runs (99 to 102 atoms): 1,079 to 1,830 s each on 16 vCPUs (AMD EPYC, Intel Xeon).", "HSE06 levels in VASP, 4 runs (102 atoms): 193 to 242 s each on 16 vCPUs (Intel Xeon).", "r²SCAN optical spectrum in VASP, 4 runs (102 atoms): 663 to 1,268 s each on 16 vCPUs (AMD EPYC, Intel Xeon)."]}